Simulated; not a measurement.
{"formula": "PbRu2O6", "space_group": "P-31m", "property": "relaxed structure and formation energy", "method": {"name": "r²SCAN", "program": "dft", "known_error": "On oxides and halides in our tests, it missed measured formation enthalpies by 0.07 eV per atom and volumes by 1% on average. Its competing phases and elements may have used any of our builds. Put on one zero, their energies agreed within 0.13 meV per atom in nine of ten, but about one magnetic run in fifty ended in another state."}, "notes": ["A learned potential took the relaxation's first steps, and DFT finished it. No distortion of lower symmetry was looked for, except any that an order of spins or orbitals brings, so the crystal may be unstable against one.", "The values with spin–orbit coupling rest on a further run, with no atom moved and the spins started along c. All the others leave it out. In our tests on four compounds of Pb, formation energies lay 0.12 eV per atom below measured enthalpies on average without the coupling, and 0.03 below with it.", "In our tests the cohesive energies of 22 transition metals missed by 0.4 eV per atom on average, and a compound carries its elements' errors in proportion.", "Without spin–orbit coupling, which lowers free atoms of Tl, Pb, Bi and Po, the cohesive energy is too high.", "The formation energy is relative to fcc Pb, hcp Ru and O₂ molecules.", "Its gap is called direct or indirect in the zone of the magnetic cell, which is twice as large as the crystal's primitive cell and folds its bands.", "The magnetic orders were compared without spin–orbit coupling, which is strong on Ru, and can change which is lowest.", "r²SCAN can choose the wrong magnetic order, or give one to a crystal that really has none."], "caution": "Some of these results are doubtful; see the notes after them.", "values": {"formation_energy_eV_per_atom": -1.173, "energy_above_hull_meV_per_atom": 0, "cohesive_energy_eV_per_atom": 4.78, "band_gap_eV": 0.69, "gap_is_direct": false, "least_direct_gap_eV": 0.98, "density_g_per_cm3": 6.9, "volume_Å3_per_atom": 13.52, "magnetic_order": "antiferromagnetic", "kind_of_order_is_decided_in_this_method": true, "net_moment_μB_per_formula_unit": 0.0, "formation_energy_with_spin_orbit_eV_per_atom": -1.135, "band_gap_with_spin_orbit_eV": 0.62, "dimensions_of_bonding": 3, "is_polar": false, "nearest_neighbours_Å": {"Ru–O": 1.94, "Pb–O": 2.5}, "neighbours": {"Pb": "6 O at 2.50 Å [PbO₆ octahedron]", "Ru": "6 O at 1.94 Å [RuO₆ octahedron, angles 78 to 96°]", "O": "2 Ru at 1.94 Å (102° apart) and 1 Pb at 2.50 Å"}, "shortest_distances_of_other_pairs_Å": {"Ru–Ru": 3.02, "Pb–Ru": 3.96}, "lowest_mixture_of_other_formulas": [{"formula": "Pb3Ru4O13", "space_group": "Pmma", "share_of_atoms": 0.741, "formation_energy_eV_per_atom": -1.209, "structure_is_by_analogy": true}, {"formula": "Ru2O5", "space_group": "C2/c", "share_of_atoms": 0.259, "formation_energy_eV_per_atom": -1.031, "structure_is_from": "Alexandria"}], "energy_above_that_mixture_meV_per_atom": -11}, "structure": {"cell": {"a": 5.236, "c": 5.125}, "sites": [["Pb", "1a", 0, 0, 0], ["Ru", "2d", "1/3", "2/3", 0.5], ["O", "6k", 0.3805, 0, 0.2952]], "relaxed_in": "r²SCAN", "before_relaxation": {"source": "a calculated one from the Open Quantum Materials Database", "space_group": "P-31m", "cell": {"a": 5.301, "c": 4.931}, "sites": [["Pb", "1a", 0, 0, 0], ["Ru", "2d", "1/3", "2/3", 0.5], ["O", "6k", 0.3821, 0, 0.2889]]}}, "notes_on_the_results": {"notes": ["The hull is built from a list of measured and predicted phases of these elements, in the same method. Most of those were relaxed by a learned potential and then loosely by DFT, which in a few left the potential's cell as it was. Where a further search of such a phase's structure and magnetic order ended lower and lowers the hull, that result counts.", "Through its 6 O, Pb shares corners with 12 Ru. Through its 6 O, Ru shares edges with 3 Ru, and corners with 6 Pb.", "Another structure of this formula, one built by analogy with a form of PbTa₂O₆, in space group Pnma, lies 23 meV per atom above the crystal.", "The relaxed crystal is itself among the listed phases, one from OQMD.", "Without a U, the gap in r²SCAN of a compound with moments on an open d shell can be several times too narrow."]}, "run_times": {"relaxation_and_ground_state": ["The learned potential PET-MAD, first guess at the structure, which DFT may not use (9 atoms): 9 s on 4 vCPUs (AMD EPYC).", "r²SCAN single point, 7 runs: from 6 s (9 atoms, 6×6×6 k-mesh, light settings) to 13 s (9 atoms, 96 k-points, spin-polarised) on 4 vCPUs (Intel Xeon), summing to 74 s.", "r²SCAN single point, 6 runs (spin-polarised): from 7 s (18 atoms, 96 k-points, light settings) to 10 s (18 atoms, 196 k-points) on 16 vCPUs (Intel Xeon), summing to 50 s.", "r²SCAN relaxation, 3 runs (spin-polarised): from 10 s (18 atoms, 108 k-points, 6 steps) to 13 s (9 atoms, 10×10×10 k-mesh, 5 steps) on 16 vCPUs (Intel Xeon), summing to 36 s.", "r²SCAN single point with band energies, 3 runs (18 atoms, 196 k-points, spin-polarised): from 11 s (bands at 33 k-points) to 15 s (bands at 73 k-points) on 16 vCPUs (Intel Xeon), summing to 39 s.", "r²SCAN single point with band energies (18 atoms, 75 k-points, bands at 11 k-points, spin-polarised): 18 s on 4 vCPUs (Intel Xeon).", "r²SCAN+SOC single point with band energies (18 atoms, 75 k-points, bands at 11 k-points): 47 s on 16 vCPUs (Intel Xeon).", "Together these used 53 vCPU-minutes."]}}